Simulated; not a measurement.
{"formula": "SrSb2F12", "space_group": "P-1", "property": "band gap", "method": {"name": "HSE06, without phonons or spin–orbit coupling, but for the values that name the coupling", "program": "dft"}, "notes": ["The change that spin–orbit coupling makes to the gap is from HSE06 made self-consistent with it.", "Coordinates of k are in the reciprocal axes of the conventional cell."], "structure": {"cell": {"a": 4.785, "b": 4.815, "c": 8.762, "alpha": 100.91, "beta": 91.36, "gamma": 97.76}, "sites": [["Sr", "1a", 0, 0, 0], ["Sb", "2i", 0.4114, 0.3062, 0.7246], ["F", "2i", 0.1295, 0.4532, 0.8615], ["F", "2i", 0.1705, 0.9541, 0.717], ["F", "2i", 0.2404, 0.4049, 0.555], ["F", "2i", 0.3041, 0.8594, 0.3833], ["F", "2i", 0.3559, 0.3357, 0.2115], ["F", "2i", 0.4424, 0.7946, 0.0872]], "relaxed_in": "r²SCAN+rVV10", "starting_structure": "a calculated one from the Open Quantum Materials Database"}, "values": {"band_gap_eV": 7.24, "gap_type": "direct", "valence_top_at": "Γ", "conduction_bottom_at": "Γ", "least_direct_gap_eV": 7.24, "band_gap_with_spin_orbit_eV": 7.24, "least_direct_gap_with_spin_orbit_eV": 7.24}, "ground_state": {"method": "r²SCAN+rVV10", "program": "dft", "energy_above_hull_meV_per_atom": 0, "band_gap_eV": 5.73, "band_gap_with_spin_orbit_eV": 5.74, "magnetic_order": "none"}, "notes_on_the_results": {"notes": ["The valence bands are as high at the zone-boundary point k = (0, 0, 0.5), to within 0.01 eV.", "The remaining notes are on the crystal's structure and ground state.", "The crystal's relaxation began in space group P1 with 15 atoms in the primitive cell, and ended within 0.03 Å of the higher symmetry of space group P-1."], "on_the_method": {"known_error": "In our tests on 19 halides to which it gave over 6 eV, HSE06 was 2 eV narrower than the measured gap on average."}}, "run_times": {"this_property": ["HSE06 single point with band energies, 2 runs (15 atoms): 23 s (24 k-points, bands at 1 k-point) and 45 s (32 k-points, bands at 5 k-points) on 16 vCPUs (Intel Xeon).", "HSE06+SOC single point with band energies (15 atoms, 24 k-points, bands at 1 k-point): 81 s on 16 vCPUs (AMD EPYC).", "Together these used 40 vCPU-minutes."]}}